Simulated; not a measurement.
{"formula": "KRh(SeO4)2", "space_group": "R-3", "property": "electric field gradients and quadrupole couplings", "method": {"name": "r²SCAN", "program": "dft", "known_error": "In our tests on 74 crystals, 83 quadrupole couplings of various elements lay typically 10% from the measured ones, and within 25% four times in five, though small ones can be far off."}, "notes": ["The gradients are for atoms at rest. Vzz is the tensor's principal value of largest size. A coupling is the size of eQVzz/h, for the isotope's tabulated quadrupole moment Q (Stone, IAEA, INDC(NDS)-0833, 2021). A site's number counts its element's sites in the structure's order.", "The remaining notes are on the crystal's structure and ground state.", "In our tests on compounds of Rh, Ir, Pd, Pt or Au with oxygen or a halogen, the gap in r²SCAN was typically 30 to 50% narrower than HSE06's, which may itself be too wide."], "structure": {"cell": {"a": 4.885, "c": 24.962}, "sites": [["K", "3a", 0, 0, 0], ["Rh", "3b", 0, 0, 0.5], ["Se", "6c", 0, 0, 0.2361], ["O", "6c", 0, 0, 0.301], ["O", "18f", -0.0025, 0.3432, 0.1177]], "relaxed_in": "r²SCAN", "starting_structure": "a calculated one from the Alexandria database"}, "values": {"sites": {"K": {"Vzz_1e21_V_per_m2": 2.23, "asymmetry": 0.0, "Vzz_axis": "along c", "isotope": "39K", "quadrupole_coupling_size_MHz": 3.26, "highest_NQR_line_MHz": 1.63}, "Rh": {"Vzz_1e21_V_per_m2": -3.01, "asymmetry": 0.0}, "Se": {"Vzz_1e21_V_per_m2": -7.32, "asymmetry": 0.0}, "O1": {"Vzz_1e21_V_per_m2": 17.6, "asymmetry": 0.0, "isotope": "17O", "quadrupole_coupling_size_MHz": 10.9, "highest_NQR_line_MHz": 3.27}, "O2": {"Vzz_1e21_V_per_m2": 17.6, "asymmetry": 0.57, "isotope": "17O", "quadrupole_coupling_size_MHz": 10.9, "highest_NQR_line_MHz": 3.1}}}, "ground_state": {"method": "r²SCAN", "program": "dft", "energy_above_hull_meV_per_atom": 10, "magnetic_order": "none"}, "run_times": {"this_property": ["r²SCAN single point with electric field gradients (12 atoms, 256 k-points): 14 s on 4 vCPUs (Intel Xeon)."]}}